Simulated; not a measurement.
{"material": "amorphous SiO₂/largely crystalline HfO₂ with an oxide layer of 75% U and 25% Yb", "family": "dipole layers between amorphous silica and largely crystalline hafnia", "design": {"dopant": "U", "codopant": "Yb", "share": 25}, "added_cations_1e14_per_cm2": {"U": 5.44, "Yb": 1.81}, "method": "Learned potentials made this structure. NEP89 quenched the two films, and PET-MAD relaxed them, and then, with every mass set to 25 u, melted the middle of the stack at 5000 K, held it at 3200 K for 4.5 ps, cooled it to 1400 K in 9 ps and then to 100 K, and relaxed it. r²SCAN in VASP at 420 eV (PAW, Γ point, dipole correction) then relaxed it for up to 12 steps, towards 0.12 eV/Å. Atoms tagged 0 stayed where the potentials put them, and those tagged 2 moved as one body. A threshold shift is the vacuum step of a blank, which is the same stack with a layer of HfO₂, less this stack's. The learned potential is poor for open 4f shells, so it melted Lu in place of Yb, and only the DFT relaxation tells the two apart. There Yb is trivalent, with its 4f electrons held in the core, so their levels are left out of the gap. Our DFT code has no PAW file of Eu, Gd or Yb with 4f in the core, so VASP calculated these cells. The undoped ones are our DFT code's.", "check_against_measurements": "This method missed its check: for six elements, differences between mean shifts were 0.32 V off, where 0.25 was allowed and predicting no change gives 0.44. That supports a large change's direction, and not its size. The other quantities are unchecked. No measured shift was compared for U. No measured shift was compared for Yb.", "limits": "There is no silicon channel, gate metal or fixed charge, and the layer was put at the interface by hand. The potentials have no explicit long-range electrostatics. PET-MAD's energies favour large dipoles more than r²SCAN's do, so it probably exaggerates differences between layers. The slab's free faces can set its gap. The melt's height is fixed by an assumed volume for each oxide, which the added thickness mostly repeats.", "note": "This is one small glass. Its step scatters from glass to glass by 0.6 to 1.2 V, depending on the layer, so only the mean of many is a prediction. A state's shares are of its weight inside VASP's PAW spheres, and another division would give other shares.", "zero_of_the_shifts": "The blank only adds HfO₂ to HfO₂, which should shift nothing, yet its vacuum step lies 0.26 ± 0.05 V from that of the stack with no layer, for an unknown cause. So the zero of these shifts is unsure by about that much, and those from the blank were mostly more negative than the measured ones. This layer's mean shift is negative from the blank and positive from the stack with no layer, so the calculation doesn't show which way it moves a threshold.", "threshold_shift_of_all_cells_V": {"mean": -0.079, "standard_error": 0.065, "cells": 127, "mean_from_the_stack_with_no_layer": 0.186}, "r2SCAN": {"vacuum_step_hafnia_less_silica_eV": -1.107, "slab_gap_eV": 1.094, "highest_filled_state_shares": {"O": 0.95, "Si": 0.0, "Hf": 0.03, "U": 0.01, "Yb": 0.01}, "lowest_empty_state_shares": {"O": 0.02, "Si": 0.0, "Hf": 0.0, "U": 0.98, "Yb": 0.0}, "threshold_shift_V": -0.669, "largest_force_left_eV_per_angstrom": 0.125, "dopants": {"U": {"effective_coordination_number": 4.29, "oxygen_bond_angstrom": 2.014, "share_of_its_oxygens_on_Si": 0.43, "share_of_its_oxygens_on_Hf": 0.29}, "Yb": {"effective_coordination_number": 6.46, "oxygen_bond_angstrom": 2.272, "share_of_its_oxygens_on_Si": 0.27, "share_of_its_oxygens_on_Hf": 0.73}}, "Si_O_Si_bridges": 39, "oxygens_on_one_Si": 18, "O_O_bonds": 0}, "structure_from_the_learned_potentials": {"cell_angstrom": [10.5, 10.5, 31.0], "elements": "O O Si O Si Si Si O O O O Si O O O O O O O Si O Si O Si O Si Si O O Si O Si O O O O O Si O O Si O Si Si O O Si O O O O Si Si O O O Si O Si O O O O O O O O Si O Si Si O O O O O Hf O O Hf Hf Hf O O Hf O O O O O Hf O O Hf Hf Hf Hf O O O O O Hf O Hf O O O Hf O O O O O O O Hf Hf Hf Hf Hf O Hf Hf O O O O O O Hf O O Hf O O O Hf O O Hf O O O O O O O U O O O U O O U U Yb O O O O O O U O O O O U Yb O O", "tags": "10101110010010010110101010010010010000111011101000000100111001110110001011212111111121122221121212111121122121122222111111212111111121111221111111111111111111111111111111111", "positions_angstrom": [[3.652, 1.17, 10.202], [4.858, 1.587, 7.903], [4.928, 6.787, 9.786], [4.294, 5.002, 6.982], [0.533, 4.428, 11.911], [3.812, 0.934, 14.411], [3.516, 4.662, 11.606], [9.667, 4.363, 6.386], [8.791, 8.791, 8.529], [9.888, 3.822, 10.889], [9.619, 6.216, 8.049], [8.195, 3.984, 7.007], [3.954, 6.008, 10.812], [8.882, 0.385, 5.435], [7.023, 5.058, 6.651], [1.976, 4.362, 11.144], [2.601, 3.229, 6.17], [3.489, 9.82, 14.591], [7.387, 3.072, 10.957], [2.325, 1.642, 6.271], [6.129, 6.128, 12.766], [7.65, 1.052, 6.28], [0.284, 8.875, 16.222], [9.894, 7.629, 8.786], [0.053, 5.926, 12.344], [5.708, 5.776, 7.238], [1.197, 8.036, 6.51], [0.06, 8.586, 12.654], [0.794, 8.129, 8.107], [0.125, 5.529, 6.956], [6.031, 7.556, 10.73], [8.999, 10.402, 8.535], [2.305, 1.253, 7.874], [2.831, 2.159, 14.994], [0.942, 1.291, 5.528], [7.701, 0.554, 7.832], [5.988, 5.991, 8.826], [3.509, 1.893, 8.781], [5.848, 1.31, 11.742], [1.052, 0.615, 11.31], [1.998, 1.177, 18.258], [0.524, 9.231, 5.657], [4.367, 0.661, 11.571], [8.116, 6.914, 16.235], [3.141, 1.17, 21.083], [8.339, 3.732, 8.604], [7.103, 6.62, 11.592], [3.242, 3.494, 8.79], [4.696, 9.592, 7.347], [5.389, 7.23, 6.577], [7.774, 2.646, 6.228], [4.857, 0.524, 6.645], [4.173, 8.086, 7.254], [7.889, 5.552, 10.639], [3.883, 7.493, 8.748], [3.593, 0.827, 5.662], [8.396, 4.065, 10.214], [0.921, 10.457, 14.053], [9.91, 7.332, 11.894], [1.544, 5.079, 7.616], [6.196, 0.616, 5.747], [8.28, 1.245, 18.738], [5.581, 1.456, 19.312], [10.21, 7.458, 10.327], [0.556, 6.672, 5.889], [9.162, 0.288, 10.119], [8.319, 7.528, 12.152], [10.387, 0.167, 6.015], [2.803, 8.039, 6.394], [2.924, 4.26, 7.385], [6.091, 2.904, 11.914], [10.269, 0.291, 7.625], [5.0, 2.791, 22.092], [8.42, 1.01, 22.812], [6.015, 4.556, 23.742], [3.161, 4.254, 20.968], [1.741, 6.302, 24.718], [4.934, 6.329, 22.325], [4.568, 4.137, 15.64], [1.237, 6.462, 21.035], [6.374, 5.395, 18.892], [3.476, 7.884, 18.93], [9.704, 6.357, 20.405], [8.362, 7.998, 22.63], [9.426, 1.053, 24.496], [7.654, 2.803, 21.242], [2.017, 10.249, 19.093], [6.014, 1.055, 23.749], [8.212, 2.803, 24.843], [3.07, 8.054, 24.68], [6.903, 6.308, 23.123], [2.505, 9.835, 22.871], [0.431, 8.27, 21.51], [1.741, 9.799, 24.722], [3.97, 8.059, 22.802], [6.904, 2.804, 23.124], [1.391, 2.889, 21.11], [8.21, 6.298, 24.839], [4.941, 6.826, 14.886], [3.331, 1.328, 17.391], [1.416, 6.845, 14.97], [0.489, 4.606, 21.541], [9.428, 4.554, 24.483], [7.053, 3.282, 16.382], [7.146, 10.311, 15.396], [3.066, 1.052, 24.669], [10.489, 2.796, 23.78], [7.128, 5.758, 20.788], [6.904, 9.806, 23.127], [8.421, 4.668, 22.772], [2.459, 6.273, 22.819], [8.209, 9.8, 24.849], [10.488, 6.301, 23.783], [10.488, 9.799, 23.792], [6.013, 8.055, 23.75], [0.701, 4.549, 25.556], [3.978, 4.594, 22.827], [4.015, 1.002, 22.892], [9.069, 8.278, 20.461], [8.913, 4.514, 20.723], [1.477, 9.952, 20.994], [9.909, 3.575, 16.244], [9.426, 8.054, 24.492], [0.878, 6.983, 17.407], [3.068, 4.555, 24.668], [4.854, 6.569, 18.989], [4.965, 9.784, 22.321], [7.944, 8.75, 18.824], [2.886, 8.102, 20.945], [5.142, 3.852, 18.648], [4.224, 2.689, 20.049], [10.473, 8.126, 18.726], [0.7, 1.054, 25.565], [9.014, 1.23, 20.863], [9.96, 10.109, 20.076], [6.304, 0.072, 17.135], [0.504, 1.138, 21.683], [1.74, 2.801, 24.716], [0.699, 8.048, 25.564], [7.456, 10.029, 21.059], [6.441, 10.138, 19.16], [8.721, 0.798, 16.125], [1.86, 6.356, 19.154], [2.518, 2.822, 22.928], [4.729, 3.622, 11.326], [6.303, 9.11, 13.857], [10.023, 2.828, 20.048], [9.537, 6.446, 16.75], [10.025, 0.318, 12.139], [4.793, 9.271, 19.3], [8.562, 0.267, 13.229], [6.863, 6.188, 17.036], [1.421, 8.697, 14.58], [2.2, 2.528, 19.248], [3.564, 1.277, 12.836], [4.738, 8.15, 13.346], [6.186, 4.953, 14.981], [5.274, 2.082, 17.087], [8.222, 4.256, 18.778], [0.758, 3.683, 13.35], [6.396, 3.48, 13.397], [4.442, 9.564, 11.745], [7.95, 8.52, 15.982], [2.918, 7.714, 13.054], [2.245, 4.146, 14.884], [5.339, 1.113, 14.984], [1.814, 4.824, 16.559], [7.847, 6.014, 14.799], [0.462, 1.249, 17.681], [8.961, 2.607, 17.421], [9.662, 9.853, 17.76], [2.605, 7.98, 17.141], [3.366, 4.781, 13.241]]}, "structure_after_r2SCAN": {"cell_angstrom": [10.5, 10.5, 31.0], "elements": "O O Si O Si Si Si O O O O Si O O O O O O O Si O Si O Si O Si Si O O Si O Si O O O O O Si O O Si O Si Si O O Si O O O O Si Si O O O Si O Si O O O O O O O O Si O Si Si O O O O O Hf O O Hf Hf Hf O O Hf O O O O O Hf O O Hf Hf Hf Hf O O O O O Hf O Hf O O O Hf O O O O O O O Hf Hf Hf Hf Hf O Hf Hf O O O O O O Hf O O Hf O O O Hf O O Hf O O O O O O O U O O O U O O U U Yb O O O O O O U O O O O U Yb O O", "tags": "10101110010010010110101010010010010000111011101000000100111001110110001011212111111121122221121212111121122121122222111111212111111121111221111111111111111111111111111111111", "positions_angstrom": [[3.572, 1.117, 10.155], [4.858, 1.587, 7.903], [4.902, 6.763, 9.774], [4.294, 5.002, 6.982], [0.429, 4.349, 11.847], [3.57, 0.939, 14.298], [3.382, 4.618, 11.508], [9.667, 4.363, 6.386], [8.791, 8.791, 8.529], [9.762, 3.691, 10.9], [9.619, 6.216, 8.049], [8.195, 3.984, 7.007], [3.906, 5.967, 10.77], [8.882, 0.385, 5.435], [7.023, 5.058, 6.651], [1.848, 4.329, 11.032], [2.601, 3.229, 6.17], [3.328, 9.79, 14.512], [7.197, 3.019, 10.851], [2.325, 1.642, 6.271], [6.027, 6.079, 12.726], [7.65, 1.052, 6.28], [-0.064, 8.774, 15.954], [9.894, 7.629, 8.786], [-0.06, 5.833, 12.281], [5.708, 5.776, 7.238], [1.197, 8.036, 6.51], [0.012, 8.481, 12.72], [0.794, 8.129, 8.107], [0.125, 5.529, 6.956], [5.979, 7.536, 10.744], [8.999, 10.402, 8.535], [2.305, 1.253, 7.874], [2.618, 2.225, 14.786], [0.942, 1.291, 5.528], [7.701, 0.554, 7.832], [5.988, 5.991, 8.826], [3.509, 1.893, 8.781], [5.697, 1.231, 11.748], [1.047, 0.338, 11.29], [1.737, 1.238, 17.976], [0.524, 9.231, 5.657], [4.225, 0.578, 11.515], [7.815, 7.012, 16.11], [2.797, 1.278, 20.803], [8.339, 3.732, 8.604], [7.051, 6.581, 11.586], [3.242, 3.494, 8.79], [4.696, 9.592, 7.347], [5.389, 7.23, 6.577], [7.774, 2.646, 6.228], [4.857, 0.524, 6.645], [4.173, 8.086, 7.254], [7.828, 5.49, 10.664], [3.883, 7.493, 8.748], [3.593, 0.827, 5.662], [8.294, 3.996, 10.209], [0.777, 10.406, 14.034], [9.846, 7.269, 11.893], [1.544, 5.079, 7.616], [6.196, 0.616, 5.747], [7.974, 1.33, 18.519], [5.209, 1.467, 19.061], [10.166, 7.476, 10.34], [0.556, 6.672, 5.889], [9.152, 0.284, 10.126], [8.259, 7.478, 12.16], [10.387, 0.167, 6.015], [2.803, 8.039, 6.394], [2.924, 4.26, 7.385], [5.934, 2.834, 11.842], [10.269, 0.291, 7.625], [4.671, 2.901, 21.792], [8.058, 1.13, 22.507], [5.658, 4.679, 23.427], [2.834, 4.336, 20.669], [1.383, 6.425, 24.404], [4.573, 6.45, 22.036], [4.307, 4.138, 15.511], [0.874, 6.597, 20.78], [5.99, 5.495, 18.662], [3.131, 7.979, 18.661], [9.345, 6.504, 20.156], [8.0, 8.12, 22.325], [9.068, 1.176, 24.182], [7.355, 2.93, 20.953], [1.767, 10.32, 18.823], [5.656, 1.178, 23.434], [7.854, 2.926, 24.528], [2.713, 8.177, 24.365], [6.546, 6.431, 22.809], [2.171, 9.95, 22.571], [0.097, 8.407, 21.274], [1.383, 9.922, 24.407], [3.628, 8.181, 22.514], [6.547, 2.927, 22.809], [1.079, 3.022, 20.798], [7.852, 6.42, 24.524], [4.726, 6.81, 14.745], [3.067, 1.344, 17.09], [1.156, 6.596, 14.96], [0.143, 4.724, 21.227], [9.07, 4.677, 24.169], [6.794, 3.467, 16.114], [6.927, 10.397, 15.162], [2.709, 1.174, 24.355], [10.132, 2.918, 23.465], [6.758, 5.857, 20.514], [6.547, 9.928, 22.812], [8.067, 4.805, 22.464], [2.107, 6.393, 22.512], [7.852, 9.922, 24.534], [10.131, 6.424, 23.468], [10.13, 9.922, 23.477], [5.656, 8.178, 23.436], [0.343, 4.672, 25.241], [3.627, 4.713, 22.534], [3.67, 1.112, 22.605], [8.755, 8.423, 20.262], [8.58, 4.646, 20.442], [1.151, 10.075, 20.71], [9.717, 3.732, 16.128], [9.068, 8.177, 24.177], [0.534, 6.969, 17.238], [2.711, 4.678, 24.353], [4.396, 6.553, 18.731], [4.623, 9.902, 22.006], [7.7, 8.848, 18.579], [2.543, 8.224, 20.635], [4.883, 3.874, 18.404], [3.911, 2.769, 19.804], [10.294, 8.256, 18.506], [0.343, 1.177, 25.251], [8.708, 1.355, 20.583], [9.667, 10.233, 19.804], [6.094, 0.162, 16.901], [0.18, 1.288, 21.375], [1.382, 2.923, 24.402], [0.342, 8.171, 25.249], [7.157, 10.131, 20.776], [6.164, 10.212, 18.893], [8.43, 0.977, 15.928], [1.536, 6.4, 18.915], [2.18, 2.948, 22.623], [4.562, 3.536, 11.268], [6.099, 9.129, 13.696], [9.702, 2.957, 19.705], [9.164, 6.508, 16.774], [10.006, 0.218, 12.157], [4.59, 9.205, 18.929], [8.464, 0.197, 13.17], [6.505, 6.323, 16.847], [1.358, 8.593, 14.602], [1.915, 2.597, 18.947], [3.331, 1.167, 12.713], [4.578, 8.095, 13.197], [5.997, 4.956, 14.83], [5.01, 2.135, 16.881], [7.874, 4.355, 18.505], [0.701, 3.612, 13.276], [6.238, 3.457, 13.305], [4.271, 9.468, 11.631], [7.706, 8.616, 15.813], [2.699, 7.675, 13.059], [2.1, 4.25, 14.814], [5.115, 1.158, 14.802], [1.724, 4.621, 16.573], [7.684, 6.052, 14.721], [0.193, 1.296, 17.405], [8.746, 2.712, 17.269], [9.391, 9.896, 17.515], [2.245, 8.059, 16.823], [3.209, 4.814, 13.14]]}, "run_times": ["melt and quench of 2 cells with the learned potential PET-MAD, 64 runs (173 atoms): 2,969 to 5,810 s each on 4 vCPUs (AMD EPYC, Intel Xeon).", "r²SCAN relaxation in VASP, 127 runs (173 atoms): 1,730 to 6,597 s each on 16 vCPUs (AMD EPYC, Intel Xeon).", "HSE06 single point in VASP, 4 runs (173 atoms): 1,782 to 3,195 s each on 16 vCPUs (AMD EPYC, Intel Xeon).", "r²SCAN relaxation in VASP, with no result as it passed its time limit: 24,004 s on 16 vCPUs (Intel Xeon)."]}